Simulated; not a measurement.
{"formula": "Sc2(CN2)3", "space_group": "R-3c", "property": "Seebeck coefficient against doping and temperature", "of": {"carriers": "electrons"}, "method": {"name": "Boltzmann equation at a constant relaxation time, on HSE06's bands with spin–orbit coupling, as our own script fitted them to its levels and r²SCAN's", "program": "The DFT code and BoltzTraP2 26.3.1", "known_error": "In our only tests with gaps over 1 eV in r²SCAN, on three oxides and TiCoSb, whose gaps reach 2.2 eV, it fell short of all 14 measured coefficients, typically by a third. Our checks add no k-points between the lines that a note describes, so a value can occasionally be off by several times what they show, above all where many bands cross near an edge, as in a supercell."}, "notes": ["Each mass is that of one parabolic band with as many electrons and the same conductivity or Seebeck coefficient.", "The values without an axis are for grains of all orientations side by side.", "While one sign of carrier conducts, the coefficient depends on how the relaxation time changes with energy, and not on its length. The second set of values has scattering in proportion to the density of states, which in doped crystals missed measurements by more, nearly always falling short, and sometimes had the wrong sign.", "Doping only moves the Fermi level in the static crystal's bands, which is crude at 10²¹ per cm³. Phonon drag and polarons are left out, and whether the crystal can be so doped or so heated isn't calculated.", "The remaining notes are on the crystal's structure and ground state.", "The gap in r²SCAN is typically 20 to 30% too narrow, by our tests."], "caution": "Some of these results are doubtful; see the notes after them.", "values": {"net_doping_per_cm3": [1e+18, 1e+19, 1e+20, 1e+21], "seebeck_coefficient_microvolt_per_K": {"300 K": [-752, -554, -356, -163], "600 K": [-811, -612, -414, -216], "900 K": [-848, -650, -451, -254]}, "seebeck_coefficient_with_scattering_by_density_of_states_microvolt_per_K": {"300 K": [-703, -505, -309, -125], "600 K": [-796, -598, -400, -209], "900 K": [-861, -662, -464, -272]}, "seebeck_coefficient_by_axis_microvolt_per_K": {"a": {"300 K": [-746, -548, -350, -158], "600 K": [-802, -603, -405, -206], "900 K": [-837, -638, -440, -242]}, "c": {"300 K": [-754, -556, -358, -165], "600 K": [-813, -615, -416, -219], "900 K": [-851, -653, -455, -257]}}, "conductivity_over_relaxation_time_1e18_per_ohm_m_s": {"300 K": [0.015, 0.15, 1.5, 13], "600 K": [0.0098, 0.098, 0.97, 9.0], "900 K": [0.0075, 0.075, 0.75, 7.1]}, "conductivity_over_relaxation_time_by_axis_1e18_per_ohm_m_s": {"a": {"300 K": [0.0055, 0.055, 0.54, 4.8], "600 K": [0.0034, 0.034, 0.34, 3.1], "900 K": [0.0025, 0.025, 0.25, 2.3]}, "c": {"300 K": [0.033, 0.33, 3.3, 30], "600 K": [0.023, 0.23, 2.2, 21], "900 K": [0.018, 0.18, 1.7, 17]}}, "fermi_level_above_the_conduction_band_bottom_eV": {"300 K": [-0.17, -0.11, -0.05, 0.02], "600 K": [-0.39, -0.27, -0.15, -0.03], "900 K": [-0.63, -0.45, -0.27, -0.09]}, "conductivity_mass_in_electron_masses": {"300 K": [1.9, 1.9, 1.9, 2.1], "600 K": [2.9, 2.9, 2.9, 3.1], "900 K": [3.7, 3.7, 3.8, 4.0]}, "seebeck_mass_in_electron_masses": {"300 K": [7.4, 7.4, 7.4, 6.9], "600 K": [5.8, 5.8, 5.8, 5.5], "900 K": [5.2, 5.2, 5.2, 5.0]}, "highest_power_factor_over_relaxation_time_1e10_W_per_m_K2_s": {"300 K": 36, "600 K": 42, "900 K": 46}, "doping_at_that_power_factor_per_cm3": {"300 K": 8e+20, "600 K": 1e+21, "900 K": 1e+21}, "seebeck_coefficient_at_that_power_factor_microvolt_per_K": {"300 K": -179, "600 K": -216, "900 K": -254}, "gap_of_these_bands_eV": 4.66}, "structure": {"cell": {"a": 5.958, "c": 28.96}, "sites": [["Sc", "12c", 0, 0, 0.1649], ["C", "18e", 0.3026, 0, 0.25], ["N", "36f", 0.0011, 0.4021, 0.957]], "relaxed_in": "r²SCAN", "starting_structure": "a calculated one from the Materials Project"}, "ground_state": {"method": "r²SCAN", "program": "dft", "energy_above_hull_meV_per_atom": 0, "magnetic_order": "none"}, "notes_on_the_results": {"notes": ["The bands are r²SCAN's, corrected by a fit to HSE06's own levels at 34 k-points. Near the edges the fit misses a point that is left out of it by about 2 meV, on average.", "The bands have a gap of 4.66 eV, against a gap of 3.69 eV in r²SCAN with spin–orbit coupling.", "Within 0.3 eV of their bottom, the conduction bands have minima at a point near k = (0.25, 0, 0.71) (6 valleys). Here k is in the reciprocal axes of the conventional cell. Valleys with a barrier of under 15 meV between them count as one. Where two bands cross, the interpolation can make the crossing look like a valley.", "The sums count the calculated bands' states within 1.2 eV of the band edges, with BoltzTraP2's limit on the Fermi function's argument (fd._FD_XMAX) set to 60. For the second set, our script finds the mean squared velocity at each energy in bins of 0.005 meV, on up to eight randomly shifted k-meshes.", "BoltzTraP2 interpolated the bands from 760 k-points that symmetry leaves distinct, and misses further points near the edges by about 1 meV. The crystal's lattice planes lie up to 9.7 Å apart, so each k-point near a band edge was put on a line of 16 across the zone, at right angles to those planes. As a check, the sums were repeated with lines of half as many, and with a Fourier series that is smoother from one line to the next, each time with other random shifts. That changes the given tables of Seebeck coefficients and conductivities by 3% or less, with a coefficient's size taken as at least 86 μV/K and at most 500.", "The highest power factor is sought among the dopings of 10¹⁷ to 10²¹ per cm³ that give the coefficient the carriers' own sign, and leave the Fermi level within 0.5 eV of the gap. At 600 and 900 K it is still rising at one of those limits."]}, "run_times": {"this_property": ["r²SCAN+SOC single point with band energies, 13 runs (22 atoms, 32 k-points): from 8 s (bands at 4 k-points) to 4.1 min (bands at 88 k-points) on 16 vCPUs, summing to 15 min.", "Gaussian-process model of a hybrid's correction to the bands, 3 runs: 1 to 2 s each on 4 vCPUs (AMD EPYC), summing to 5 s.", "HSE06+SOC single point with band energies, 2 runs (22 atoms, 16 k-points, light settings): 2.9 min (bands at 12 k-points) and 3.6 min (bands at 18 k-points) on 16 vCPUs (AMD EPYC).", "BoltzTraP2, band interpolation and Boltzmann transport, 3 runs (22 atoms, 19 bands): from 29 s (760 irreducible k-points) to 36 s (660 irreducible k-points) on 4 vCPUs (AMD EPYC), summing to 94 s.", "BoltzTraP2, band interpolation and search for valleys (22 atoms, 19 bands, 240 irreducible k-points): 5 s on 4 vCPUs (AMD EPYC).", "Together these used 5.8 vCPU-hours."]}}